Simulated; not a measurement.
{"formula": "AlF3", "space_group": "Im-3", "property": "band gap", "method": {"name": "HSE06, without phonons or spin–orbit coupling, but for the values that name the coupling", "program": "dft"}, "structure": {"cell": {"a": 7.064}, "sites": [["Al", "8c", 0.25, 0.25, 0.25], ["F", "24g", 0, 0.2125, 0.2829]], "relaxed_in": "r²SCAN", "starting_structure": "a calculated one from the Open Quantum Materials Database"}, "values": {"band_gap_eV": 10.41, "gap_type": "direct", "valence_top_at": "Γ", "conduction_bottom_at": "Γ", "least_direct_gap_eV": 10.41, "band_gap_with_spin_orbit_eV": 10.41}, "measured": ["Measured on AlF3 (R-3c): band gap 11.0 eV (approximate value)."], "ground_state": {"method": "r²SCAN", "program": "dft", "energy_above_hull_meV_per_atom": 0, "band_gap_eV": 8.95, "magnetic_order": "none"}, "notes_on_the_results": {"notes": ["Spin–orbit coupling doesn't change the gap in r²SCAN on this structure, and so is taken not to change HSE06's."], "on_the_method": {"known_error": "In our tests on 19 halides to which it gave over 6 eV, HSE06 was 2 eV narrower than the measured gap on average."}}, "run_times": {"this_property": ["HSE06 single point with band energies (16 atoms, 3×3×3 k-mesh, bands at 4 k-points): 8 s on 16 vCPUs (AMD EPYC).", "r²SCAN+SOC single point with band energies (16 atoms, 4×4×4 k-mesh, with a search for the band edges over many further k-points): 9 s on 16 vCPUs (AMD EPYC).", "Together these used 4.5 vCPU-minutes.", "Of these, the runs added for a study of the band edges with spin–orbit coupling (methods run: r²SCAN+SOC) used 2.4 vCPU-minutes.", "A calculation may also rest on runs that weren't added for it."]}}